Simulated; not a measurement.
{"film": "amorphous In–Ga–Zn oxide (In:Ga:Zn = 1:2:1)", "defect": "one H in an oxygen vacancy", "method": "Plane-wave PAW DFT in VASP 6.6.1, with the potentials In_d, Ga_d_GW, Zn, O and H, at 450 eV, in a periodic amorphous cell of about 72 metal atoms, made self-consistent at the one k-point (¼, ¼, ¼). Each run begins with a rough one in PBEsol, which in a charged cell gives a BRMIX warning, as it starts from neutral atoms. Every run is a single point at a structure that r²SCAN relaxed in our DFT code, in a cell that a learned potential had quenched. A defect's structure is a minimum from a search about one site. It needn't be the lowest there, nor its charge the stable one. The cell has one defect for about 100 O, and a uniform background cancels any charge. Its O are matched to the perfect film's by the least movement, which also names any vacant site, and a distance from the defect is from the nearest of that site and its H. r²SCAN and LAK are meta-GGAs, and HSE06 is a screened hybrid. A quadrupole coupling, as NMR sees it, is C_Q = eQV_zz/h, where V_zz is the largest principal value in size of the electric field gradient at the nucleus, with the atoms at rest and no spin. η is that tensor's asymmetry, from 0 to 1, and near 1 the sign of C_Q means little. Q is 2.85783 for ²H, −25.58 for ¹⁷O, 772 for ¹¹⁵In, 107 for ⁷¹Ga and 122 for ⁶⁷Zn, in mb (Pyykkö, Mol. Phys. 116, 1328, 2018), the last good to 8%. The cores are frozen, so their polarisation is left out. The atoms described are any H, any hydroxyl's O, the nearest metal to any H on metal and, where electrons are trapped, the nearby metal or pair of metals whose spheres gain most s electrons in r²SCAN. Beside an H, those must also match the metals that hold the electrons in our DFT code. If that leaves no O or no metal, the most changed one is added, which is that within 4 Å whose 1s level the defect moves most, up or down. In, Ga and Zn count as bonded to O within 2.65, 2.35 and 2.5 Å, and to H within 2.45, 2.2 and 2.25, and H to O within 1.3.", "film's_making": "The film is modelled by 8 cubic, periodic and stoichiometric cells of 171 atoms, with no surface and no hydrogen of their own. A learned potential cooled each from a melt, at 10 K/ps from 1,900 to 700 K, at no pressure. r²SCAN relaxed the cells to zero pressure, though a cube keeps a shear stress of about 1 GPa, and aged them: it put a vacancy (neutral, and +2) or a proton at each O, or a hydride beside each metal atom, relaxed, undid that and relaxed again, and kept any form that was over 0.04 eV lower with no O–O or metal–metal bond. A wider search can still find lower ones. A sputtered or ALD film isn't made so, and its structure may differ.", "known_errors": "Against PySCF's r²SCAN with all electrons in 11 small molecules, the gradients at In, Ga and Zn were on average 10 to 12% too small with the usual potentials, and 2 to 4% with semicore ones, which free the next s and p shells. With either they were about 4% too small at O, and 3% too large at H. In four cells of amorphous InGaZnO₄, semicore potentials raised In's by 10%, Ga's by 9% and Zn's by 4%. No value here is corrected for that. In five defects' cells with the usual potentials, a cutoff of 600 eV or four k-points moved an element's in r²SCAN by under 1% on average. No larger cell was tried, and no second code has repeated a film.", "lab_check": "Against seven measured couplings of Zn, Ga and O in crystalline oxides and hydroxides, r²SCAN's median miss was 20%, which misses our bar of 15%, LAK's 20% and HSE06's 18%. r²SCAN's were 20 to 26% too small at three Ga, 43% at the one Zn, and up to 17% too large at three O. With semicore potentials, which we tried afterwards, its median miss was 18%. We found none at In or H, or in a film.", "series": "Quadrupole couplings: single H atoms in oxygen vacancies in amorphous In–Ga–Zn oxide (In:Ga:Zn = 1:2:1)", "cell": {"name": "cell 7, site 97", "atoms_with_no_defect": "In18 Ga36 Zn18 O99", "side_Å": 12.81, "film's_density_g/cm³": 5.66}, "charge": "−1", "hydrogen_is": "H on metal", "metals_about_the_vacant_site_in_the_perfect_film": "InGa2", "atoms_within_4_Å_of_the_defect_or_described_below,_by_their_numbers_in_this_cell,_xyz_in_Å": "the vacant site: 3.27 1.42 -1.66; H 170: 0.00 0.00 0.00; In 13: 3.48 0.11 -1.25; Ga 53: 4.26 2.02 -2.87; In 5: 0.74 -1.58 -0.32; Zn 65: -1.11 0.03 1.59; O 117: 1.77 1.59 -0.38; Ga 26: 0.50 1.11 -1.72; Zn 61: 2.71 3.36 -0.67; O 112: -2.35 -0.19 0.01; O 128: 3.78 3.80 -2.18; O 150: -1.07 2.21 -0.83; O 94: 0.32 -1.27 2.32; O 76: 1.52 -0.57 -2.12; O 104: -0.83 2.02 1.74; Ga 47: 0.91 2.39 1.16; O 96: 3.33 1.93 -4.45; O 95: -1.06 0.53 -2.66; O 160: 2.78 -0.92 0.46; Ga 48: -2.48 1.07 -1.35; O 91: 0.76 2.59 -2.86; O 107: -0.80 -2.79 -1.06; Zn 62: 2.08 -0.23 2.32; O 157: 6.03 2.45 -3.08; O 134: 4.04 -1.66 -2.76; O 135: 6.36 1.07 -0.37; O 72: 3.89 3.56 0.92; In 1: -2.75 -2.04 -0.96; O 144: 1.94 1.75 2.52; Zn 57: 5.83 4.00 -1.82; Zn 54: 1.47 1.86 -4.86; O 75: 1.59 -3.33 0.34; Ga 21: -2.24 2.87 0.81; O 103: 1.05 4.02 0.27; In 4: 2.14 -1.60 -3.95; O 93: -2.90 -2.46 1.15; O 138: -2.59 -0.38 2.99", "about_this_form": ["A wider search in r²SCAN has since found a lower form at this site and charge.", "Its H is bonded as at charge +1, and metals nearby trap the two further electrons. Except in Ga-rich films with no In, such forms nearly always lie over their site's form at +1 in HSE06, even with the Fermi level at the conduction edge."], "nuclei": [{"nucleus": "²H of atom 170", "is": "an H on metal", "neighbours_(and_how_many_O_each_metal_has)": "In at 1.78 Å (4 O), Zn at 1.94 Å (4 O), Ga at 2.11 Å (5 O); nearest O at 2.36 and 2.41 Å", "C_Q_MHz": {"r²SCAN": 0.044, "LAK": 0.046, "HSE06": 0.044}, "η": {"r²SCAN": 0.92, "LAK": 0.9, "HSE06": 0.99}}, {"nucleus": "¹⁷O of atom 135", "is": "the most changed O within 4 Å", "neighbours_(and_how_many_O_each_metal_has)": "Ga at 1.85 Å (4 O), Ga at 1.86 Å (5 O), Zn at 2.08 Å (4 O)", "from_the_defect_Å": 3.37, "in_the_perfect_film": "Ga at 1.88 Å (4 O), Ga at 2.01 Å (5 O), Zn at 2.11 Å (4 O), In at 2.32 Å (6 O)", "moved_from_there_Å": 0.25, "in_the_perfect_film_in_r²SCAN": {"C_Q_MHz": 3.19, "η": 0.74}, "C_Q_MHz": {"r²SCAN": 4.3, "LAK": 4.16, "HSE06": 4.36}, "η": {"r²SCAN": 0.6, "LAK": 0.61, "HSE06": 0.6}}, {"nucleus": "¹¹⁵In of atom 5", "is": "the nearest metal to an H on metal", "neighbours": "O at 2.06, 2.09, 2.20 and 2.28 Å; H at 1.78 Å; nearest metal Ga at 3.04 Å", "from_the_defect_Å": 1.78, "in_the_perfect_film": "O at 2.17, 2.19, 2.21, 2.22, 2.23, 2.32 and 2.59 Å; nearest metal Ga at 2.99 Å", "moved_from_there_Å": 0.25, "in_the_perfect_film_in_r²SCAN": {"C_Q_MHz": 150, "η": 0.46}, "C_Q_MHz": {"r²SCAN": -341, "LAK": -341, "HSE06": -355}, "η": {"r²SCAN": 0.87, "LAK": 0.86, "HSE06": 0.87}}, {"nucleus": "¹¹⁵In of atom 13", "is": "a metal with a share of the trapped electrons", "neighbours": "O at 2.11, 2.25, 2.40 and 2.42 Å; nearest metal Ga at 2.63 Å", "from_the_defect_Å": 1.39, "in_the_perfect_film": "O at 2.16, 2.16, 2.19, 2.24, 2.32 and 2.50 Å; nearest metal Zn at 2.99 Å", "moved_from_there_Å": 1.03, "s_electrons_gained_in_r²SCAN": 0.21, "in_the_perfect_film_in_r²SCAN": {"C_Q_MHz": 124, "η": 0.38}, "C_Q_MHz": {"r²SCAN": -486, "LAK": -495, "HSE06": -515}, "η": {"r²SCAN": 0.17, "LAK": 0.16, "HSE06": 0.17}}, {"nucleus": "⁷¹Ga of atom 53", "is": "a metal with a share of the trapped electrons", "neighbours": "O at 1.83, 1.83 and 1.96 Å; nearest metal In at 2.63 Å", "from_the_defect_Å": 1.67, "in_the_perfect_film": "O at 1.78, 1.81, 1.89 and 1.90 Å; nearest metal Zn at 2.73 Å", "moved_from_there_Å": 0.47, "s_electrons_gained_in_r²SCAN": 0.06, "in_the_perfect_film_in_r²SCAN": {"C_Q_MHz": 22.8, "η": 0.78}, "C_Q_MHz": {"r²SCAN": 20.7, "LAK": 21.7, "HSE06": 21.2}, "η": {"r²SCAN": 0.54, "LAK": 0.5, "HSE06": 0.54}}], "other_atoms_within_4_Å": {"columns": "the atom (and its neighbours), its distance from the defect in Å, C_Q in MHz in the perfect film in r²SCAN, the same here in r²SCAN, LAK and HSE06, and η here in r²SCAN", "rows": ["Zn 65 (4 O and 1 H, was 4 O) 1.94 10.1 -5.6 -5.7 -5.8 0.36", "O 117 (InGa2Zn, was InGa2) 1.97 5.61 3.57 3.42 3.63 0.33", "Ga 26 (5 O and 1 H, was 5 O) 2.11 -22.8 20.4 20.5 21.0 0.75", "Zn 61 (4 O) 2.25 21.7 -22.5 -22.8 -23.6 0.76", "O 112 (InGa2Zn, was In2GaZn) 2.36 3.64 -4.28 -4.18 4.39 0.98", "O 128 (GaZn3) 2.48 2.28 2.36 2.19 2.44 0.91", "O 150 (InGa3, was InGa2) 2.59 5.88 2.98 2.85 3.06 0.90", "O 94 (In2Zn2) 2.66 -2.50 2.37 -2.19 2.50 0.94", "O 76 (In3Ga, was In2Ga) 2.67 5.96 2.26 2.22 2.26 0.93", "O 104 (Ga2Zn, was Ga3Zn) 2.79 3.18 4.67 4.49 4.72 0.36", "Ga 47 (4 O) 2.81 11.3 26.3 26.3 27.1 0.67", "O 96 (Ga2Zn) 2.83 4.75 4.10 3.80 4.35 0.57", "O 95 (Ga3Zn) 2.91 -2.32 2.38 2.24 2.50 0.68", "O 160 (In2GaZn) 2.96 2.84 -2.48 -2.38 -2.51 0.98", "Ga 48 (5 O, was 4 O) 3.02 8.7 -12.5 -12.6 -13.1 0.65", "O 91 (InGaZn2, was InGaZn) 3.02 3.92 2.28 2.12 2.35 0.27", "O 107 (In2Ga, was In3Ga) 3.09 -1.59 3.55 3.27 3.78 0.53", "Zn 62 (4 O) 3.12 14.9 13.5 13.7 13.9 0.58", "O 157 (InGaZn) 3.26 -3.63 -3.56 -3.28 -3.77 0.26", "O 134 (In2Ga2) 3.36 -1.74 2.24 2.20 2.25 0.27", "O 72 (Ga2Zn) 3.41 4.82 4.75 4.55 4.87 0.73", "In 1 (6 O) 3.55 -246 240 238 254 0.76", "O 144 (InGaZn) 3.63 4.63 5.14 4.81 5.35 0.24", "Zn 57 (5 O) 3.64 -22.1 -23.3 -23.7 -24.1 0.82", "Zn 54 (5 O, was 4 O) 3.70 -27.3 -24.0 -24.4 -24.8 0.29", "O 75 (In3Ga) 3.71 2.28 2.24 2.13 2.35 0.96", "Ga 21 (5 O) 3.73 -9.5 -16.6 -16.7 -17.3 0.30", "O 103 (InGaZn) 3.92 3.85 -3.29 -3.20 -3.38 0.91", "In 4 (6 O) 3.96 218 -150 -147 -159 0.38", "O 93 (InGa2) 3.97 4.78 4.66 4.38 4.89 0.73", "O 138 (In2GaZn) 3.97 -2.05 -2.63 -2.45 -2.84 0.73"]}, "run_times": ["r²SCAN ground state, with core levels and field gradients, in VASP, 2 runs (171 atoms): 662 to 910 s each on 16 vCPUs (AMD EPYC).", "LAK ground state, with core levels and field gradients, in VASP (171 atoms): 951 s on 16 vCPUs (AMD EPYC).", "HSE06 ground state, with core levels and field gradients, in VASP (171 atoms): 4,023 s on 16 vCPUs (AMD EPYC)."]}